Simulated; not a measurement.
{"series": "Core levels after a step on α-cristobalite SiO₂(101) with 4.9 single silanols per nm²: first MCl₅ binds at O–H and loses Cl as HCl; and in this step AlMe₃ monomer swaps Me for the grafted group's Cl", "what_changes": "the central atom M", "about": "These values are gathered from the members' own records, and the series may have further members that aren't given here. A pair of members is compared in the methods that have both. The methods disagree on it if two put it in opposite orders, each by more than any stated margin, and it's otherwise too close to tell if one is within that margin. Signs are counted likewise. A percentage is null where the mean size is within the margin. Agreement between methods doesn't show that they're right.", "quantities": [{"quantity": "Cl 2p3/2 binding energy from the clean face's vacuum level, in eV", "methods_and_checks": ["Plane-wave PAW DFT in VASP 6.6.1, as the difference of total energies with and without a core hole, corrected on a surface for the hole's periodic images. Each functional takes the same structure, which r²SCAN+rVV10 in our DFT code relaxed, mostly from a learned potential's proposal. Each element's binding energies are tied to one measured line, so the functionals' agreement on their size shows little, and it's their changes between members that test them. The runs have a frozen core, and on our test molecules r²SCAN's 2p shifts of Al, Si, P and S were on average 6 to 7% larger than all-electron PySCF's, by up to 0.6 eV, and some metals' were off by as large a share or more. A small shift whose initial- and final-state parts nearly cancel can be off by a larger one. A member with unlike atoms of an element gives the sort that its note names. Unless the quantity names an element, that atom can be of another element from one member to the next, as the one that binds comes first. Outside metals each face has its own zero, its vacuum level, so a change of binding energy between faces includes that of their potentials, and spectra wouldn't show it as it stands. Members can differ in their site and coverage, and their own records have the known errors."], "members": [{"member": "Mo", "note": "2p3/2 of Cl in CH3Cl3Mo, bonded to Mo; its sort is unchecked against measurements", "r²SCAN": 204.76, "HSE06": 204.81, "PBEsol": 204.77}, {"member": "Ta", "note": "2p3/2 of Cl in CH3Cl3Ta, bonded to Ta; its sort is unchecked against measurements", "r²SCAN": 204.97, "HSE06": 205.0, "PBEsol": 204.97}, {"member": "W", "note": "2p3/2 of Cl in CH3Cl3W, bonded to W; its sort is unchecked against measurements", "r²SCAN": 204.45, "HSE06": 204.5, "PBEsol": 204.46}], "agreement": {"margin": 0.1, "all methods": {"on_each_member's_sign": {"agree": 3, "disagree": 0}, "on_each_pair's_order": {"agree": 3, "disagree": 0}}, "HSE06 against r²SCAN": {"on_each_member's_sign": {"agree": 3, "disagree": 0}, "on_each_pair's_order": {"agree": 3, "disagree": 0}, "mean_difference": 0.0433, "mean_absolute_difference_as_percent_of_the_mean_size": 0.0, "mean_absolute_difference_in_changes_between_members_as_percent_of_their_mean_size": 3.8}, "PBEsol against r²SCAN": {"on_each_member's_sign": {"agree": 3, "disagree": 0}, "on_each_pair's_order": {"agree": 3, "disagree": 0}, "mean_difference": 0.00667, "mean_absolute_difference_as_percent_of_the_mean_size": 0.0, "mean_absolute_difference_in_changes_between_members_as_percent_of_their_mean_size": 1.9}}}, {"quantity": "C 1s binding energy from the clean face's vacuum level, in eV", "methods_and_checks": ["Plane-wave PAW DFT in VASP 6.6.1, as the difference of total energies with and without a core hole, corrected on a surface for the hole's periodic images. Each functional takes the same structure, which r²SCAN+rVV10 in our DFT code relaxed, mostly from a learned potential's proposal. Each element's binding energies are tied to one measured line, so the functionals' agreement on their size shows little, and it's their changes between members that test them. The runs have a frozen core, and on our test molecules r²SCAN's 2p shifts of Al, Si, P and S were on average 6 to 7% larger than all-electron PySCF's, by up to 0.6 eV, and some metals' were off by as large a share or more. A small shift whose initial- and final-state parts nearly cancel can be off by a larger one. A member with unlike atoms of an element gives the sort that its note names. Unless the quantity names an element, that atom can be of another element from one member to the next, as the one that binds comes first. Outside metals each face has its own zero, its vacuum level, so a change of binding energy between faces includes that of their potentials, and spectra wouldn't show it as it stands. Members can differ in their site and coverage, and their own records have the known errors."], "members": [{"member": "Mo", "note": "1s of C in CH3Cl3Mo, bonded to 3 H and Mo; its sort is unchecked against measurements", "r²SCAN": 290.07, "HSE06": 290.2, "PBEsol": 290.03}, {"member": "Ta", "note": "1s of C in CH3Cl3Ta, bonded to 3 H and Ta; its sort is unchecked against measurements", "r²SCAN": 289.62, "HSE06": 289.7, "PBEsol": 289.6}, {"member": "W", "note": "1s of C in CH3Cl3W, bonded to 3 H and W; its sort is unchecked against measurements", "r²SCAN": 289.52, "HSE06": 289.62, "PBEsol": 289.49}], "agreement": {"margin": 0.1, "all methods": {"on_each_member's_sign": {"agree": 3, "disagree": 0}, "on_each_pair's_order": {"agree": 2, "disagree": 0, "too_close_to_tell": 1}}, "HSE06 against r²SCAN": {"on_each_member's_sign": {"agree": 3, "disagree": 0}, "on_each_pair's_order": {"agree": 2, "disagree": 0, "too_close_to_tell": 1}, "mean_difference": 0.103, "mean_absolute_difference_as_percent_of_the_mean_size": 0.0, "mean_absolute_difference_in_changes_between_members_as_percent_of_their_mean_size": 9.1}, "PBEsol against r²SCAN": {"on_each_member's_sign": {"agree": 3, "disagree": 0}, "on_each_pair's_order": {"agree": 2, "disagree": 0, "too_close_to_tell": 1}, "mean_difference": -0.03, "mean_absolute_difference_as_percent_of_the_mean_size": 0.0, "mean_absolute_difference_in_changes_between_members_as_percent_of_their_mean_size": 3.6}}}, {"quantity": "shift from the substrate's own line, of a surface atom that the species has changed, in eV", "methods_and_checks": ["Plane-wave PAW DFT in VASP 6.6.1, as the difference of total energies with and without a core hole, corrected on a surface for the hole's periodic images. Each functional takes the same structure, which r²SCAN+rVV10 in our DFT code relaxed, mostly from a learned potential's proposal. Each element's binding energies are tied to one measured line, so the functionals' agreement on their size shows little, and it's their changes between members that test them. The runs have a frozen core, and on our test molecules r²SCAN's 2p shifts of Al, Si, P and S were on average 6 to 7% larger than all-electron PySCF's, by up to 0.6 eV, and some metals' were off by as large a share or more. A small shift whose initial- and final-state parts nearly cancel can be off by a larger one. A member with unlike atoms of an element gives the sort that its note names. Unless the quantity names an element, that atom can be of another element from one member to the next, as the one that binds comes first. Outside metals each face has its own zero, its vacuum level, so a change of binding energy between faces includes that of their potentials, and spectra wouldn't show it as it stands. Members can differ in their site and coverage, and their own records have the known errors."], "members": [{"member": "Mo", "note": "1s of surface O bonded to Si, and to Mo of the species; its sort is unchecked against measurements", "r²SCAN": 0.42, "HSE06": 0.44, "PBEsol": 0.45}, {"member": "Ta", "note": "1s of surface O bonded to Si, and to Ta of the species; its sort is unchecked against measurements", "r²SCAN": -0.21, "HSE06": -0.2, "PBEsol": -0.18}, {"member": "W", "note": "1s of surface O bonded to Si, and to W of the species; its sort is unchecked against measurements", "r²SCAN": -0.16, "HSE06": -0.14, "PBEsol": -0.12}], "agreement": {"margin": 0.1, "all methods": {"on_each_member's_sign": {"agree": 3, "disagree": 0}, "on_each_pair's_order": {"agree": 2, "disagree": 0, "too_close_to_tell": 1}}, "HSE06 against r²SCAN": {"on_each_member's_sign": {"agree": 3, "disagree": 0}, "on_each_pair's_order": {"agree": 2, "disagree": 0, "too_close_to_tell": 1}, "mean_difference": 0.0167, "mean_absolute_difference_as_percent_of_the_mean_size": 6.3, "mean_absolute_difference_in_changes_between_members_as_percent_of_their_mean_size": 1.6}, "PBEsol against r²SCAN": {"on_each_member's_sign": {"agree": 3, "disagree": 0}, "on_each_pair's_order": {"agree": 2, "disagree": 0, "too_close_to_tell": 1}, "mean_difference": 0.0333, "mean_absolute_difference_as_percent_of_the_mean_size": 12.7, "mean_absolute_difference_in_changes_between_members_as_percent_of_their_mean_size": 1.6}}}]}